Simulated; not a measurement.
{"formula": "Sc3In", "space_group": "P6_3/mmc", "property": "sound speeds, the Debye temperature, and rough estimates of the thermal conductivity", "method": {"name": "Christoffel's equation for sound, starting from the crystal as relaxed in MS2", "program": "VASP 6.6.1", "run_in": "MS2", "by_quantity": ["Debye temperature, longitudinal speed of sound, transverse speed of sound: MS2, from the elastic constants"], "in_general": "The elastic constants, from strained cells in the ground state's own method, give the speeds and the Debye temperature. Cahill's model gives the conductivity of a glass, and Slack's formula a rough one for the crystal, with no scattering calculated and the anharmonicity guessed from Poisson's ratio. In our test on 51 measured crystals, with r²SCAN's elastic constants, Slack's was typically off by a factor of 2.6, either way. The ground state's own program gives the stresses. Our own scripts fit the elastic constants to them, and apply the published formulas.", "caveats": ["In our tests on magnetic metals, MS2's runs in VASP on one structure settled in states up to 0.17 eV per atom apart."]}, "structure": {"cell": {"a": 6.38, "c": 5.211}, "sites": [["Sc", "6h", 0.8311, 0.6622, 0.25], ["In", "2c", "1/3", "2/3", 0.25]], "relaxed_in": "MS2", "starting_structure": "a measured one from the Crystallography Open Database"}, "values": {"longitudinal_sound_speed_of_a_polycrystal_in_km/s": 5.3, "shear_sound_speed_of_a_polycrystal_in_km/s": 3.13, "Debye_mean_of_the_sound_speeds_in_km/s": 3.47, "highest_sound_speed_in_any_direction_in_km/s": 5.48, "lowest_sound_speed_in_any_direction_in_km/s": 2.99, "acoustic_impedance_of_a_polycrystal_in_MRayl": 23.9, "Debye_temperature_from_the_elastic_constants_in_K": 363, "least_lattice_thermal_conductivity_at_300_K_by_Cahill's_model_in_W/(m_K)": 0.73, "lattice_thermal_conductivity_at_300_K_by_Slack's_formula_in_W/(m_K)": null}, "notes_on_the_results": {"notes": ["Sound, from the elastic constants by VASP's MS2: in a polycrystal 5.30 km/s lengthwise and 3.13 in shear, from a bulk modulus of 67.9 GPa, a shear modulus of 44.3 GPa and a density of 4.51 g/cm³. Its acoustic impedance is 23.9 MRayl.", "The three waves' speeds in km/s are 5.27, 3.16 and 2.99 along a; 5.48, 3.16 and 3.16 along c. Over all directions they range from 2.99 to 5.48.", "Debye temperature: 363 K, from a mean speed of 3.47 km/s, which is over the single crystal's directions and weights the slowest waves most.", "Cahill's model gives 0.73 W/(m K) at 300 K for the conductivity that its lattice would have as a glass, which is roughly the least that it could have.", "In MS2 it is a metal, whose electrons carry and scatter heat, so Slack's estimate is left out."]}, "run_times": {"this_calculation": ["The learned potential PET-OMat, finite-difference Hessian to precondition DFT's relaxation, 5 runs (8 atoms): 8 to 9 s each on 4 vCPUs (Intel Xeon), summing to 43 s.", "VASP, MS2 relaxation in a fixed cell for the elastic constants, 5 runs (8 atoms, 1,573 k-points, spin-polarised): from 14 min (2 steps) to 2.4 h (5 steps) on 32 vCPUs, summing to 4.5 h.", "Together these used 143 vCPU-hours."]}}